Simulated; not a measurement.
{"formula": "Gd3Ni6Al2", "space_group": "Im-3m", "property": "magnetic ground state among collinear orders", "method": {"name": "r²SCAN", "program": "dft", "known_error": "On compounds whose moments are Gd's in our tests, it told rightly whether a magnet has a net moment or is an antiferromagnet in 74 of 88, and gave a net moment to 14 of the 68 antiferromagnets. Its competing phases and elements may have used any of our builds. Put on one zero, their energies agreed within 0.13 meV per atom in nine of ten, but about one magnetic run in fifty ended in another state."}, "notes": ["The moments are spins alone, and a site's is that within a sphere whose radius is about 0.4 of its atom's shortest bond.", "The polarisation is averaged over about 0.1 eV.", "r²SCAN can choose the wrong magnetic order in a metal."], "caution": "Some of these results are doubtful; see the notes after them.", "structure": {"cell": {"a": 8.914}, "sites": [["Gd", "12e", 0.2938, 0, 0], ["Ni", "24h", 0, 0.3329, 0.3329], ["Al", "8c", 0.25, 0.25, 0.25]], "relaxed_in": "r²SCAN", "starting_structure": "a measured one from the Crystallography Open Database"}, "values": {"magnetic_order": "ferromagnetic", "kind_of_order_is_decided_in_this_method": true, "net_moment_μB_per_formula_unit": 22.45, "magnetisation_T": 1.48, "site_moments_μB": {"Gd": 7.1}, "spin_polarisation_at_fermi_level_percent": 32, "list_of_orders": [{"order": "parallel spins", "energy_meV_per_magnetic_atom": 0}, {"order": "spins opposed in 2/3 of the Gd–Gd pairs at 3.68 Å, none at 3.70 Å and half at 5.16 Å", "energy_meV_per_magnetic_atom": 8.3}, {"order": "spins opposed in none of the Gd–Gd pairs at 3.68 Å, none at 3.70 Å and all at 5.16 Å", "energy_meV_per_magnetic_atom": 21}, {"order": "spins opposed in all of the Gd–Gd pairs at 3.68 Å, half at 3.70 Å and half at 5.16 Å", "energy_meV_per_magnetic_atom": 21}]}, "ground_state": {"method": "r²SCAN", "program": "dft", "energy_above_hull_meV_per_atom": 0}, "notes_on_the_results": {"notes": ["By their coarse meshes of k-points, the list's energies can be several meV off.", "This is the lowest state found from nine collinear starts. The list's distances and energies, per Gd, are from rougher runs with fewer k-points, on the structure relaxed from parallel spins. With the two compared states relaxed and with the full k-points, the best other state lies 9.1 meV per Gd higher. The list leaves out further states, from +31 up."]}}